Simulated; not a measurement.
{"formula": "K2ZrS3", "space_group": "Cmcm", "property": "effective masses", "method": {"name": "r²SCAN+rVV10 without spin–orbit coupling or phonons, as the bare bands' conductivity masses, averaged over each edge's carriers at 300 K", "program": "The DFT code and BoltzTraP2 26.3.1", "known_error": "In our tests against HSE06 with spin–orbit coupling, r²SCAN's mean masses were 8% off for the electrons of 12 semiconductors and 13% off for the holes of nine, which were mostly too light."}, "notes": ["A carrier's mass is the harmonic mean over directions.", "The distance to the next band is the least at one k-point, among the states within 0.1 eV of the edge.", "Coordinates of k are in the reciprocal axes of the conventional cell.", "The remaining notes are on the crystal's structure and ground state.", "The gap in r²SCAN+rVV10 is typically 20 to 30% too narrow, by our tests."], "structure": {"cell": {"a": 11.901, "b": 8.382, "c": 6.831}, "sites": [["K", "8g", 0.1623, 0.1657, 0.25], ["Zr", "4c", 0, 0.5896, 0.25], ["S", "4c", 0, 0.8681, 0.25], ["S", "8e", 0.3557, 0, 0]], "relaxed_in": "r²SCAN+rVV10", "starting_structure": "a calculated one from the Open Quantum Materials Database"}, "values": {"electron_mass_mₑ": 0.78, "electron_masses_by_direction_mₑ": {"along c": 0.32, "along a": 1.9, "along b": 4.5}, "electron_density_of_states_mass_mₑ": 1.2, "effective_density_of_conduction_states_at_300_K_per_cm3": 3.4e+19, "conduction_bottom_at": "zone-boundary point k = (1, 0, 0)", "distance_to_the_next_conduction_band_eV": 1.08, "hole_mass_mₑ": 0.88, "hole_masses_by_direction_mₑ": {"along c": 0.46, "along b": 0.84, "along a": 19}, "hole_density_of_states_mass_mₑ": 1.6, "effective_density_of_valence_states_at_300_K_per_cm3": 5.2e+19, "valence_top_at": "zone-boundary point k = (1, 0, 0)", "distance_to_the_next_valence_band_eV": 0.22}, "ground_state": {"method": "r²SCAN+rVV10", "program": "dft", "energy_above_hull_meV_per_atom": 24, "magnetic_order": "none"}, "notes_on_the_results": {"notes": ["The remaining notes are on the crystal's structure and ground state.", "The crystal lies 24 meV per atom above another structure of this formula, one built by analogy with a form of Na₂ZrS₃, in space group C2/m."]}, "run_times": {"this_property": ["r²SCAN+rVV10 single point with band energies, 6 runs (12 atoms, 36 k-points): from 8 s (bands at 92 k-points) to 24 s (bands at 320 k-points) on 16 vCPUs, summing to 90 s.", "BoltzTraP2, band interpolation and Boltzmann transport (12 atoms, 4 bands, 478 irreducible k-points): 12 s on 4 vCPUs (AMD EPYC).", "Together these used 25 vCPU-minutes."]}}